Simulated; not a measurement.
{"formula": "TaNbVO6", "space_group": "P-31c", "property": "relaxed structure and formation energy", "method": {"name": "r²SCAN+U (U = 1 eV on V)", "program": "dft", "known_error": "On oxides and halides with a U in our tests, it missed measured formation enthalpies by 0.03 eV per atom and volumes by 1% on average. Its competing phases and elements may have used any of our builds. Put on one zero, their energies agreed within 0.13 meV per atom in nine of ten, but about one magnetic run in fifty ended in another state."}, "notes": ["A learned potential took the relaxation's first steps, and DFT finished it. No distortion of lower symmetry was looked for, except any that an order of spins or orbitals brings, so the crystal may be unstable against one.", "The values with spin–orbit coupling rest on a further run, with no atom moved and the spins started along c. All the others leave it out.", "The hull is built from a list of measured and predicted phases of these elements, in the same method. Most of those were relaxed by a learned potential and then loosely by DFT, which in a few left the potential's cell as it was.", "The energies of the metals with a U, and of O₂, F₂ and Cl₂, each have a shift that is fitted to measured formation enthalpies.", "The formation energy is relative to bcc Ta, bcc Nb, V's fitted energy and O₂'s fitted energy.", "Our list of phases has no other structure of this formula, so none was compared.", "Its gap is called direct or indirect in the zone of the magnetic cell, which is twice as large as the crystal's primitive cell and folds its bands.", "In our tests on oxides, the gap in r²SCAN with a U missed measured ones by 0.5 eV on average, and was about as often too wide as too narrow.", "r²SCAN+U can choose the wrong magnetic order, or give one to a crystal that really has none."], "structure": {"cell": {"a": 5.063, "c": 9.055}, "sites": [["Ta", "2c", "1/3", "2/3", 0.25], ["Nb", "2b", 0, 0, 0], ["V", "2d", "2/3", "1/3", 0.25], ["O", "12i", 0.0162, 0.3318, 0.1265]], "relaxed_in": "r²SCAN+U (U = 1 eV on V)", "before_relaxation": {"source": "a calculated one from the Alexandria database", "space_group": "P-31c", "cell": {"a": 5.141, "c": 9.16}, "sites": [["Ta", "2c", "1/3", "2/3", 0.25], ["Nb", "2b", 0, 0, 0], ["V", "2d", "2/3", "1/3", 0.25], ["O", "12i", 0.0201, 0.3334, 0.1268]]}}, "values": {"formation_energy_eV_per_atom": -2.914, "energy_above_hull_meV_per_atom": 39, "band_gap_eV": 0.84, "gap_is_direct": false, "least_direct_gap_eV": 0.89, "density_g_per_cm3": 6.95, "volume_Å3_per_atom": 11.17, "magnetic_order": "antiferromagnetic", "kind_of_order_is_decided_in_this_method": true, "net_moment_μB_per_formula_unit": 0.0, "formation_energy_with_spin_orbit_eV_per_atom": -2.912, "band_gap_with_spin_orbit_eV": 0.81, "dimensions_of_bonding": 3, "is_polar": false, "nearest_neighbours_Å": {"Nb–O": 2.0, "Ta–O": 2.0, "V–O": 2.1}, "neighbours": {"Ta": "6 O at 2.00 Å [TaO₆ octahedron, angles 85 to 92°]", "Nb": "6 O at 2.00 Å [NbO₆ octahedron]", "V": "6 O at 2.10 Å [VO₆ octahedron, angles 86 to 94°]", "O": "1 Ta at 2.00 Å, 1 Nb at 2.00 Å and 1 V at 2.10 Å"}, "shortest_distances_of_other_pairs_Å": {"Ta–V": 2.92, "Ta–Nb": 3.7, "Nb–V": 3.7}, "lowest_mixture_of_other_formulas": [{"formula": "Nb2VO6", "space_group": "P2_1/c", "share_of_atoms": 0.5, "formation_energy_eV_per_atom": -2.875, "structure_is_from": "our own calculations"}, {"formula": "Ta2VO6", "space_group": "P4_2/mnm", "share_of_atoms": 0.5, "formation_energy_eV_per_atom": -3.032, "structure_is_from": "the Materials Project"}], "energy_above_that_mixture_meV_per_atom": 39}, "notes_on_the_results": {"notes": ["Through its 6 O, Ta shares edges with 3 V, and corners with 6 Nb. Through its 6 O, Nb shares corners with 6 Ta and 6 V. Through its 6 O, V shares edges with 3 Ta, and corners with 6 Nb.", "Occupations of the d shells' natural orbitals, out of 1 for each spin, with U = 1 eV on V: V, majority 0.90 × 3, 0.18 × 2 and minority 0.15 × 2, 0.05 × 3."]}, "run_times": {"relaxation_and_ground_state": ["The learned potential PET-OMat, first guess at the structure, which DFT may not use (18 atoms): 11 s on 4 vCPUs (AMD EPYC).", "r²SCAN+U single point, 4 runs (18 atoms): from 10 s (144 k-points, light settings) to 21 s (144 k-points, spin-polarised, light settings) on 4 vCPUs (AMD EPYC), summing to 61 s.", "r²SCAN+U single point, 6 runs (spin-polarised): from 14 s (18 atoms, 256 k-points) to 48 s (36 atoms, 128 k-points) on 16 vCPUs (AMD EPYC), summing to 2.5 min.", "r²SCAN+U relaxation (18 atoms, 144 k-points, spin-polarised, 6 steps): 17 s on 16 vCPUs (AMD EPYC).", "r²SCAN+U single point with band energies, 4 runs (36 atoms, spin-polarised): from 28 s (45 k-points, bands at 16 k-points) to 2.1 min (128 k-points, bands at 135 k-points) on 16 vCPUs (AMD EPYC), summing to 4.7 min.", "r²SCAN+U+SOC single point with band energies (36 atoms, 45 k-points, bands at 16 k-points): 75 s on 16 vCPUs (AMD EPYC).", "Together these used 2.4 vCPU-hours."]}}